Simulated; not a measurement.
{"formula": "Mn2Fe3Ge", "space_group": "I4_1/amd", "property": "Bader charges", "method": {"name": "r²SCAN, with Bader's analysis of the density", "program": "our DFT code", "known_error": "In our tests on over 100 crystals, our DFT code's and VASP's mean charges of an element differed by 0.01 e in the median, and by about 0.3 e at most, in perchlorates, where our DFT code's match a calculation with all the electrons."}, "notes": ["Sites are numbered by element in the order of the structure's list, and are given only where an element's atoms differ by 0.05 e or more.", "A Bader charge is not an oxidation state: in a salt it's usually smaller, and in an alloy it also counts how the atoms share the space.", "Our own script averages the atoms' charges, and gives any maximum of the density on a bond between two like atoms of a non-metal or metalloid to those atoms.", "Electrons between the atoms, as in an electride, count as an atom's unless the density has a maximum there.", "The remaining notes are on the crystal's structure and ground state.", "r²SCAN puts the magnetic metals Cr, Fe and Co too low in energy beside many of their compounds, so one that has been made can seem unstable, most of all where that element is among its competing phases.", "r²SCAN can give a metal moments that are too large, or that the real one lacks, and can choose the wrong order.", "r²SCAN's large moments on Mn made several metals' volumes over 5% too large in our tests."], "caution": "The crystal's structure or ground state is in some doubt; see the notes after the results.", "structure": {"origin_choice": 2, "cell": {"a": 3.636, "c": 22.447}, "sites": [["Mn", "8e", 0, 0.25, 0.209], ["Fe", "4a", 0, 0.75, 0.125], ["Fe", "8e", 0, 0.25, 0.0432], ["Ge", "4b", 0, 0.25, 0.375]], "relaxed_in": "r²SCAN", "starting_structure": "a calculated one from the Alexandria database"}, "values": {"mean_charges_e": {"Mn": 0.31, "Fe": -0.03, "Ge": -0.52}, "charges_of_unlike_sites_e": {"Fe1": 0.05, "Fe2": -0.08}, "mean_basin_volumes_Å3": {"Mn": 11.5, "Fe": 12.0, "Ge": 15.1}}, "ground_state": {"method": "r²SCAN", "program": "our DFT code", "energy_above_hull_meV_per_atom": 85, "magnetic_order": "antiferromagnetic"}, "notes_on_the_results": {"notes": ["The remaining notes are on the crystal's structure and ground state.", "The crystal's relaxation moved far from the starting structure."]}, "run_times": {"this_property": ["Our DFT code, r²SCAN single point with Bader charges (12 atoms, 675 k-points, spin-polarised): 47 s on 16 vCPUs (AMD EPYC)."]}}